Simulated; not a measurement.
{"material": "HfH₂ on GaP(110)", "family": "metallic compounds on III–V and II–VI semiconductors", "design": {"semiconductor": "GaP", "face": "(110)", "contact": "HfH2"}, "name": "HfH₂ on GaP(110)", "semiconductor": "GaP", "semiconductor_face": "(110)", "contact": "HfH2", "contact_structure": "relaxed from COD 2310961", "contact_space_group": "I4/mmm", "spin": "none, so any magnetic order is left out", "terminating_element": null, "segregated_element": null, "method": "Periodic cells of alternating semiconductor and contact, each with two interfaces and its own orientation of the contact, which takes the strain. The learned potential PET-MAD chose each cell's endings and arrangement. Our DFT code then relaxed all but the semiconductor's middle in r²SCAN (PAW, 480 eV). A barrier joins r²SCAN's Fermi level to the bulk's HSE06 band edges through the electrostatic potential in that middle, with spin–orbit coupling in the valence edge. It and the interface energy are means of the cell's two interfaces. The interface energy is against the bulk semiconductor and the strained contact, whose strain energy is the learned potential's, at the chemical potentials given, which are in the middle of any range that is left free, and against the pure element for any added atoms. That with no reservoir has each cell at the potentials that favour it least, of those that the two crystals allow. A relaxation has settled once its forces are under 0.12 eV/Å and the next step promises under 0.03 eV, or once they are under 0.35 eV/Å and two steps have gained under 0.03 eV.", "check_against_measurements": {"summary": "This method failed its comparison with measurements on such contacts. Against 47 published barriers of cleanly laid contacts on III–V crystals, nearly all pure metals and two on an antimony-covered face, it was 0.30 eV off (root mean square), and 0.19 eV too low on average. The difference between two contacts on one crystal was 0.22 eV off, which is worse than the 0.17 eV of predicting none, though the difference between two semiconductors under one metal did beat that. These compounds, the ordered alloys and interface energies are unchecked. So these values are this method's, and aren't known to be a real contact's.", "properties": {}}, "notes": ["every interface is clean and at 0 K; the search lets the outer 3 to 4 Å of each crystal mix, which for a reactive metal can take up most or all of the contact, as that may be only 11 Å thick", "the search is short and can miss the lowest arrangement, and the barriers have no image lowering or band bending", "the k-mesh is shifted to leave out the zone's centre, so states at a band's very edge aren't sampled; a negative barrier means that the Fermi level lies in the band, and its size is rough", "VASP supplied the band edges' small steps from the k-mesh to the true extrema, and the spin–orbit shift"], "caution": "Some of these results are doubtful; see the notes after them.", "electron_barrier_eV": 1.08, "hole_barrier_eV": 1.15, "hse06_band_gap_eV": 2.23, "interface_energy_J_per_m2": 0.8, "interface_energy_with_no_reservoir_J_per_m2": 1.65, "values_are": "means over the cells", "cells_without_a_result": 0, "barrier_standard_error_eV": 0.1, "barrier_standard_error_is": "from the 0.14 eV by which such a contact's cells usually scatter", "chemical_potentials_against_the_elements_eV": {"Ga": -0.53, "P": -0.53, "Hf": -0.8, "H": -0.4}, "cells": [{"contact_face": "(110)", "contact_strains_percent": [3.0, -3.4], "area_angstrom2": 42.0, "formula": "H41Ga25Hf24P30", "electron_barrier_eV": 1.14, "hole_barrier_eV": 1.09, "interface_energy_J_per_m2": 0.56, "k_mesh": [4, 4, 1], "largest_force_eV_per_angstrom": 0.062, "relaxation_settled": true, "thickest_mixed_layer_angstrom": 0.0, "contact_atoms": 65, "contact_atoms_over_3.6_angstrom_from_the_semiconductors": 40, "structure_from_the_learned_potential": {"lattice_angstrom": [[3.854, 5.45, 0.0], [-3.854, 5.45, 0.0], [1.008, 3.995, 40.419]], "species": ["Hf", "Hf", "Hf", "Hf", "H", "H", "H", "H", "H", "H", "H", "H", "Hf", "Hf", "Hf", "Hf", "H", "P", "P", "P", "Ga", "P", "Ga", "Ga", "P", "P", "Ga", "P", "Ga", "Ga", "Ga", "P", "P", "Ga", "P", "Ga", "P", "Ga", "P", "Ga", "P", "Ga", "P", "Ga", "P", "Ga", "P", "Ga", "P", "Ga", "P", "Ga", "P", "Ga", "P", "Ga", "P", "Ga", "P", "Ga", "P", "P", "P", "Ga", "Ga", "Ga", "P", "Ga", "P", "P", "P", "P", "Hf", "Hf", "Hf", "Hf", "H", "H", "H", "H", "H", "H", "H", "H", "Hf", "Hf", "Hf", "Hf", "H", "H", "H", "H", "H", "H", "H", "H", "Hf", "Hf", "Hf", "Hf", "H", "H", "H", "H", "H", "H", "H", "H", "Hf", "Hf", "Hf", "Hf", "H", "H", "H", "H", "H", "H", "H", "H"], "cartesian_positions_angstrom": [[-0.947, 2.906, -17.822], [-1.887, 7.003, -17.805], [0.036, 9.744, -17.786], [1.014, 5.649, -17.768], [0.036, 4.271, -16.605], [-0.933, 8.362, -16.575], [-2.832, 5.672, -16.552], [0.597, 2.317, -16.544], [1.981, 7.011, -16.505], [-0.528, 6.234, -16.504], [1.424, 8.932, -16.507], [2.514, 5.07, -16.48], [1.548, 3.705, -15.298], [-1.481, 4.799, -15.306], [0.426, 7.527, -15.235], [-0.327, 1.098, -15.188], [-0.292, 3.165, -14.743], [0.051, 9.746, -14.05], [-1.892, 7.017, -13.829], [1.959, 6.908, -13.247], [0.286, 5.362, -13.27], [-0.024, 9.538, -11.747], [-1.888, 8.081, -11.632], [1.909, 8.264, -11.406], [0.049, 4.055, -11.396], [-1.908, 6.782, -9.678], [-0.017, 10.927, -9.74], [1.933, 6.84, -9.558], [0.037, 5.465, -9.529], [-1.921, 8.166, -7.729], [1.934, 8.194, -7.649], [-0.0, 9.542, -7.782], [0.014, 4.079, -7.651], [0.001, -0.008, -5.806], [-1.923, 6.809, -5.795], [0.006, 5.46, -5.75], [1.93, 6.81, -5.758], [1.927, 2.725, -3.854], [0.0, 9.538, -3.854], [-1.927, 2.725, -3.854], [0.0, 4.088, -3.854], [0.0, 0.0, -1.927], [-1.927, 6.812, -1.927], [0.0, 5.45, -1.927], [1.927, 6.812, -1.927], [-1.927, 8.175, 0.0], [0.0, 9.538, 0.0], [-1.927, 2.725, 0.0], [0.0, 4.088, 0.0], [0.0, 0.0, 1.927], [-1.927, 6.812, 1.927], [0.0, 5.45, 1.927], [1.927, 6.812, 1.927], [1.927, 2.725, 3.854], [0.0, 9.538, 3.854], [-1.927, 2.725, 3.854], [0.0, 4.088, 3.854], [-0.005, -0.02, 5.761], [-1.956, 6.811, 5.826], [-0.001, 5.478, 5.77], [1.948, 6.809, 5.763], [-0.024, 9.417, 7.614], [0.015, 4.177, 7.737], [1.992, 8.237, 7.63], [-2.005, 8.123, 7.816], [0.039, 10.708, 9.511], [2.061, 6.798, 9.482], [-0.033, 5.661, 9.579], [-2.082, 6.84, 9.87], [-0.224, 9.185, 11.404], [2.548, 7.533, 11.515], [0.499, 4.854, 11.715], [1.176, 2.513, 12.351], [-1.808, 4.297, 12.775], [0.202, 7.071, 12.873], [2.864, 5.491, 13.01], [0.123, 1.503, 13.958], [-1.395, 7.624, 13.993], [-0.409, 3.481, 14.046], [-0.84, 5.629, 14.058], [1.128, 8.389, 14.078], [1.92, 4.074, 14.082], [0.575, 10.323, 14.135], [1.468, 6.28, 14.228], [-2.32, 6.26, 15.278], [2.533, 7.648, 15.334], [0.527, 4.849, 15.351], [-0.428, 8.956, 15.358], [1.524, 6.244, 16.512], [-0.398, 3.517, 16.549], [0.571, 10.336, 16.512], [-1.376, 7.593, 16.529], [0.09, 1.461, 16.578], [1.983, 4.186, 16.596], [-0.904, 5.572, 16.588], [1.055, 8.286, 16.585], [2.967, 5.558, 17.757], [1.037, 2.82, 17.777], [-1.852, 4.207, 17.769], [0.08, 6.922, 17.764], [2.007, 4.19, 18.95], [0.074, 1.462, 18.955], [1.048, 8.283, 18.951], [-0.884, 5.56, 18.951], [0.551, 10.319, 19.009], [-1.371, 7.59, 19.016], [-0.404, 3.519, 19.014], [1.529, 6.244, 19.008], [-0.407, 8.952, 20.192], [-2.341, 6.226, 20.193], [2.493, 7.612, 20.198], [0.565, 4.882, 20.19], [-1.383, 7.588, 21.37], [0.566, 10.302, 21.378], [1.536, 6.244, 21.366], [-0.393, 3.523, 21.382], [1.044, 8.281, 21.442], [-0.892, 5.542, 21.423], [0.083, 1.473, 21.443], [2.006, 4.189, 21.436]]}, "structure_relaxed_in_r2scan": {"lattice_angstrom": [[3.854, 5.45, 0.0], [-3.854, 5.45, 0.0], [1.005, 3.99, 40.466]], "species": ["Hf", "Hf", "Hf", "Hf", "H", "H", "H", "H", "H", "H", "H", "H", "Hf", "Hf", "Hf", "Hf", "H", "P", "P", "P", "Ga", "P", "Ga", "Ga", "P", "P", "Ga", "P", "Ga", "Ga", "Ga", "P", "P", "Ga", "P", "Ga", "P", "Ga", "P", "Ga", "P", "Ga", "P", "Ga", "P", "Ga", "P", "Ga", "P", "Ga", "P", "Ga", "P", "Ga", "P", "Ga", "P", "Ga", "P", "Ga", "P", "P", "P", "Ga", "Ga", "Ga", "P", "Ga", "P", "P", "P", "P", "Hf", "Hf", "Hf", "Hf", "H", "H", "H", "H", "H", "H", "H", "H", "Hf", "Hf", "Hf", "Hf", "H", "H", "H", "H", "H", "H", "H", "H", "Hf", "Hf", "Hf", "Hf", "H", "H", "H", "H", "H", "H", "H", "H", "Hf", "Hf", "Hf", "Hf", "H", "H", "H", "H", "H", "H", "H", "H"], "cartesian_positions_angstrom": [[-0.933, 2.928, -17.828], [-1.87, 7.025, -17.808], [0.058, 9.758, -17.788], [1.032, 5.637, -17.758], [0.044, 4.297, -16.598], [-0.89, 8.362, -16.587], [-2.829, 5.677, -16.567], [0.635, 2.338, -16.565], [2.0, 7.026, -16.545], [-0.535, 6.231, -16.505], [1.411, 8.944, -16.526], [2.562, 5.086, -16.511], [1.584, 3.742, -15.33], [-1.495, 4.792, -15.297], [0.462, 7.512, -15.265], [-0.322, 1.127, -15.242], [-0.256, 3.181, -14.779], [0.056, 9.755, -14.045], [-1.868, 7.052, -13.864], [1.994, 6.852, -13.239], [0.289, 5.34, -13.254], [-0.053, 9.525, -11.738], [-1.916, 8.058, -11.643], [1.877, 8.243, -11.424], [0.007, 4.033, -11.376], [-1.932, 6.772, -9.665], [-0.035, 10.913, -9.746], [1.91, 6.827, -9.564], [0.014, 5.447, -9.532], [-1.934, 8.157, -7.733], [1.917, 8.181, -7.664], [-0.015, 9.541, -7.782], [-0.002, 4.075, -7.645], [-0.006, -0.015, -5.812], [-1.93, 6.811, -5.791], [-0.002, 5.454, -5.754], [1.923, 6.811, -5.761], [1.927, 2.725, -3.854], [0.0, 9.538, -3.854], [-1.927, 2.725, -3.854], [0.0, 4.088, -3.854], [0.0, 0.0, -1.927], [-1.927, 6.812, -1.927], [0.0, 5.45, -1.927], [1.927, 6.812, -1.927], [-1.927, 8.175, 0.0], [0.0, 9.538, 0.0], [-1.927, 2.725, 0.0], [0.0, 4.088, 0.0], [0.0, 0.0, 1.927], [-1.927, 6.812, 1.927], [0.0, 5.45, 1.927], [1.927, 6.812, 1.927], [1.927, 2.725, 3.854], [0.0, 9.538, 3.854], [-1.927, 2.725, 3.854], [0.0, 4.088, 3.854], [-0.006, -0.018, 5.766], [-1.955, 6.821, 5.822], [-0.003, 5.481, 5.765], [1.945, 6.82, 5.768], [-0.028, 9.429, 7.62], [0.019, 4.181, 7.714], [1.993, 8.251, 7.634], [-2.007, 8.112, 7.835], [0.038, 10.741, 9.516], [2.046, 6.81, 9.476], [-0.042, 5.671, 9.554], [-2.089, 6.864, 9.906], [-0.202, 9.174, 11.405], [2.534, 7.516, 11.518], [0.445, 4.871, 11.68], [1.126, 2.534, 12.435], [-1.81, 4.286, 12.803], [0.166, 7.058, 12.881], [2.854, 5.474, 12.994], [0.094, 1.47, 13.975], [-1.423, 7.613, 14.022], [-0.381, 3.476, 14.055], [-0.816, 5.621, 14.06], [1.112, 8.375, 14.082], [1.917, 4.077, 14.078], [0.568, 10.315, 14.126], [1.448, 6.256, 14.197], [-2.326, 6.243, 15.252], [2.523, 7.622, 15.293], [0.534, 4.854, 15.344], [-0.42, 8.96, 15.337], [1.522, 6.242, 16.507], [-0.407, 3.502, 16.517], [0.579, 10.334, 16.506], [-1.375, 7.586, 16.505], [0.09, 1.46, 16.548], [1.997, 4.184, 16.583], [-0.905, 5.566, 16.564], [1.05, 8.28, 16.563], [2.97, 5.55, 17.754], [1.042, 2.821, 17.761], [-1.846, 4.194, 17.767], [0.079, 6.926, 17.758], [2.002, 4.189, 18.961], [0.085, 1.46, 18.958], [1.057, 8.279, 18.958], [-0.877, 5.556, 18.962], [0.559, 10.313, 19.015], [-1.377, 7.591, 19.011], [-0.386, 3.52, 19.018], [1.534, 6.241, 19.014], [-0.394, 8.948, 20.215], [-2.328, 6.223, 20.204], [2.503, 7.601, 20.209], [0.569, 4.886, 20.216], [-1.371, 7.586, 21.4], [0.583, 10.307, 21.419], [1.544, 6.25, 21.415], [-0.385, 3.524, 21.416], [1.056, 8.286, 21.459], [-0.89, 5.543, 21.482], [0.104, 1.477, 21.483], [2.018, 4.195, 21.479]]}}, {"contact_face": "(110)", "contact_strains_percent": [3.3, -3.6], "area_angstrom2": 84.0, "formula": "H80Ga60Hf48P61", "electron_barrier_eV": 1.02, "hole_barrier_eV": 1.22, "interface_energy_J_per_m2": 1.04, "rough_electron_barriers_at_the_semiconductors_upper_and_lower_faces_from_the_field_in_its_middle_eV": [0.94, 1.09], "k_mesh": [4, 2, 1], "largest_force_eV_per_angstrom": 0.069, "relaxation_settled": true, "thickest_mixed_layer_angstrom": 0.0, "contact_atoms": 128, "contact_atoms_over_3.6_angstrom_from_the_semiconductors": 79, "structure_from_the_learned_potential": {"lattice_angstrom": [[3.854, 5.45, 0.0], [-11.561, 5.45, 0.0], [-2.772, 4.075, 43.244]], "species": ["Hf", "Hf", "Hf", "Hf", "Hf", "Hf", "Hf", "Hf", "H", "H", "H", "H", "H", "H", "H", "H", "H", "H", "H", "H", "H", "H", "H", "H", "Hf", "Hf", "Hf", "Hf", "Hf", "Hf", "Hf", "Hf", "P", "P", "P", "P", "Ga", "Ga", "Ga", "Ga", "Ga", "Ga", "Ga", "Ga", "P", "P", "P", "P", "P", "P", "P", "P", "Ga", "Ga", "Ga", "Ga", "Ga", "Ga", "Ga", "Ga", "P", "P", "P", "P", "Ga", "P", "Ga", "P", "Ga", "P", "Ga", "P", "Ga", "P", "Ga", "P", "Ga", "P", "Ga", "P", "Ga", "P", "Ga", "P", "Ga", "P", "Ga", "P", "Ga", "P", "Ga", "P", "Ga", "P", "Ga", "P", "Ga", "P", "Ga", "P", "Ga", "P", "Ga", "P", "Ga", "P", "Ga", "P", "Ga", "P", "Ga", "P", "Ga", "P", "Ga", "P", "Ga", "P", "Ga", "P", "P", "P", "P", "P", "Ga", "Ga", "Ga", "Ga", "Ga", "P", "Ga", "Ga", "Ga", "P", "P", "P", "Ga", "P", "P", "P", "P", "Ga", "Ga", "Ga", "P", "Ga", "Ga", "Ga", "Ga", "P", "P", "P", "P", "Hf", "Hf", "Hf", "Hf", "Hf", "Hf", "Hf", "Hf", "H", "H", "H", "H", "H", "H", "H", "H", "H", "H", "H", "H", "H", "H", "H", "H", "Hf", "Hf", "Hf", "Hf", "Hf", "Hf", "Hf", "Hf", "H", "H", "H", "H", "H", "H", "H", "H", "H", "H", "H", "H", "H", "H", "H", "H", "Hf", "Hf", "Hf", "Hf", "Hf", "Hf", "Hf", "Hf", "H", "H", "H", "H", "H", "H", "H", "H", "H", "H", "H", "H", "H", "H", "H", "H", "Hf", "Hf", "Hf", "Hf", "Hf", "Hf", "Hf", "Hf", "H", "H", "H", "H", "H", "H", "H", "H", "H", "H", "H", "H", "H", "H", "H", "H"], "cartesian_positions_angstrom": [[-1.729, 2.425, -17.902], [-2.162, 7.262, -17.891], [-8.96, 8.561, -17.88], [-6.481, 6.578, -17.865], [-4.091, 4.537, -17.874], [0.202, 5.156, -17.876], [-4.552, 9.318, -17.837], [-10.866, 5.826, -17.832], [-0.782, 3.789, -16.66], [-3.114, 5.918, -16.645], [1.171, 6.507, -16.649], [-5.05, 3.178, -16.641], [-9.91, 7.176, -16.619], [-5.478, 7.927, -16.621], [-8.016, 9.914, -16.622], [-7.418, 5.254, -16.582], [-2.908, 3.475, -16.589], [-7.726, 7.552, -16.579], [-0.996, 6.202, -16.58], [-0.583, 1.332, -16.57], [1.356, 4.099, -16.57], [-3.291, 8.352, -16.542], [-5.238, 5.632, -16.533], [-9.625, 4.865, -16.513], [-3.879, 2.109, -15.36], [0.323, 2.688, -15.35], [-1.956, 4.847, -15.358], [-6.77, 8.869, -15.354], [-4.204, 7.005, -15.292], [-6.157, 4.263, -15.298], [2.309, 5.461, -15.291], [-8.638, 6.269, -15.259], [-9.092, 8.538, -14.043], [-1.79, 2.447, -13.915], [-2.066, 7.29, -13.825], [-6.321, 6.715, -13.789], [-8.4, 4.164, -13.651], [-4.008, 4.68, -13.564], [0.142, 5.196, -13.57], [-10.835, 5.526, -13.521], [-9.476, 8.53, -11.63], [-5.952, 7.929, -11.576], [-1.858, 2.813, -11.56], [-1.984, 8.006, -11.537], [-7.487, 9.756, -11.484], [0.037, 4.23, -11.458], [-3.965, 9.243, -11.451], [-3.924, 3.96, -11.392], [-9.548, 6.958, -9.768], [-1.858, 1.405, -9.664], [-5.872, 6.674, -9.617], [-1.952, 6.729, -9.593], [-7.81, 5.365, -9.652], [-3.901, 5.411, -9.554], [-7.587, 11.029, -9.555], [0.054, 5.524, -9.533], [-5.818, 8.128, -7.718], [-9.57, 8.226, -7.752], [-1.959, 8.162, -7.704], [-1.897, 2.753, -7.714], [-7.76, 4.043, -7.708], [-7.657, 9.595, -7.692], [0.041, 4.1, -7.681], [-3.868, 4.047, -7.664], [-7.726, 5.434, -5.783], [-5.798, 6.79, -5.782], [-3.861, 5.446, -5.764], [-1.933, 6.802, -5.78], [0.023, 0.026, -5.755], [-9.615, 6.842, -5.817], [0.015, 5.465, -5.76], [-1.912, 1.375, -5.792], [-5.781, 8.175, -3.854], [-7.708, 4.088, -3.854], [-5.781, 2.725, -3.854], [-3.854, 4.088, -3.854], [1.927, 2.725, -3.854], [-7.708, 9.538, -3.854], [-1.927, 2.725, -3.854], [0.0, 4.088, -3.854], [-7.708, 5.45, -1.927], [-5.781, 6.812, -1.927], [-3.854, 5.45, -1.927], [-1.927, 6.812, -1.927], [0.0, 0.0, -1.927], [-9.634, 6.812, -1.927], [0.0, 5.45, -1.927], [-1.927, 1.362, -1.927], [-5.781, 8.175, 0.0], [-7.708, 4.088, 0.0], [-1.927, 8.175, 0.0], [-3.854, 4.088, 0.0], [1.927, 2.725, 0.0], [-7.708, 9.538, 0.0], [-1.927, 2.725, 0.0], [0.0, 4.088, 0.0], [-7.708, 5.45, 1.927], [-5.781, 6.812, 1.927], [-3.854, 5.45, 1.927], [-1.927, 6.812, 1.927], [0.0, 0.0, 1.927], [-9.634, 6.812, 1.927], [0.0, 5.45, 1.927], [-1.927, 1.362, 1.927], [-5.781, 8.175, 3.854], [-7.708, 4.088, 3.854], [-5.781, 2.725, 3.854], [-3.854, 4.088, 3.854], [1.927, 2.725, 3.854], [-7.708, 9.538, 3.854], [-1.927, 2.725, 3.854], [0.0, 4.088, 3.854], [-7.724, 5.439, 5.781], [-5.792, 6.783, 5.732], [-3.866, 5.429, 5.779], [-1.944, 6.792, 5.792], [0.011, 0.023, 5.762], [-9.621, 6.837, 5.82], [0.003, 5.449, 5.777], [-1.927, 1.365, 5.786], [-3.9, 4.022, 7.688], [0.012, 4.076, 7.702], [-7.67, 9.594, 7.703], [-7.742, 4.061, 7.716], [-5.803, 8.159, 7.608], [-1.932, 2.733, 7.71], [-9.585, 8.22, 7.758], [-1.979, 8.121, 7.741], [-7.648, 11.048, 9.57], [-5.827, 6.712, 9.464], [0.012, 5.455, 9.596], [-3.921, 5.348, 9.613], [-7.767, 5.441, 9.633], [-1.923, 1.378, 9.647], [-1.992, 6.676, 9.648], [-9.572, 6.935, 9.767], [-5.854, 8.261, 11.129], [-3.972, 3.854, 11.465], [-7.588, 9.78, 11.498], [-7.707, 3.945, 11.508], [0.013, 4.118, 11.516], [-1.902, 2.712, 11.586], [-2.032, 7.893, 11.637], [-9.49, 8.394, 11.707], [-5.656, 7.285, 13.246], [-7.089, 10.748, 13.658], [0.048, 4.968, 13.675], [-4.124, 4.277, 13.726], [-4.589, 9.477, 13.749], [-1.881, 2.197, 13.923], [-2.088, 7.023, 13.936], [-9.222, 8.17, 14.104], [-6.752, 5.965, 14.438], [-4.298, 6.623, 15.345], [-6.919, 8.45, 15.383], [2.245, 5.142, 15.405], [0.171, 2.433, 15.451], [-2.043, 4.551, 15.484], [-0.019, 7.226, 15.493], [-8.982, 5.917, 15.556], [-6.244, 3.795, 15.582], [1.256, 3.795, 16.682], [-5.988, 9.875, 16.685], [-0.69, 1.044, 16.696], [-1.063, 5.89, 16.708], [-3.448, 7.91, 16.709], [-2.969, 3.16, 16.729], [-5.615, 7.546, 16.718], [-8.141, 9.554, 16.74], [-7.907, 7.234, 16.743], [-5.321, 5.228, 16.752], [1.109, 6.165, 16.794], [-3.206, 5.561, 16.8], [-0.896, 3.489, 16.811], [-7.616, 4.844, 16.802], [-10.156, 6.926, 16.82], [-5.069, 2.766, 16.836], [-4.726, 8.918, 17.971], [-11.03, 5.473, 17.992], [0.108, 4.831, 18.013], [-6.627, 6.211, 18.002], [-9.092, 8.233, 18.017], [-4.18, 4.19, 18.03], [-2.266, 6.897, 18.033], [-1.823, 2.1, 18.044], [-8.106, 9.577, 19.205], [-10.045, 6.851, 19.199], [1.068, 6.187, 19.221], [-0.859, 3.477, 19.217], [-5.164, 2.817, 19.216], [-3.238, 5.544, 19.222], [-7.605, 4.834, 19.186], [-5.671, 7.567, 19.198], [-7.858, 7.217, 19.27], [-5.93, 9.935, 19.257], [1.292, 3.813, 19.29], [-0.622, 1.071, 19.293], [-1.083, 5.855, 19.295], [-3.011, 3.135, 19.307], [-3.504, 7.916, 19.27], [-5.424, 5.187, 19.272], [-6.886, 8.575, 20.461], [-8.818, 5.851, 20.45], [2.27, 5.166, 20.477], [0.338, 2.445, 20.472], [-0.131, 7.218, 20.48], [-2.058, 4.498, 20.482], [-6.398, 3.821, 20.457], [-4.471, 6.548, 20.464], [-5.92, 9.946, 21.651], [-7.849, 7.217, 21.65], [-0.618, 1.088, 21.665], [1.307, 3.812, 21.664], [-3.021, 3.128, 21.669], [-1.094, 5.854, 21.668], [-5.431, 5.174, 21.654], [-3.504, 7.904, 21.655], [-5.68, 7.562, 21.726], [-7.608, 4.837, 21.718], [-8.073, 9.611, 21.733], [-10.002, 6.888, 21.727], [1.072, 6.195, 21.742], [-0.857, 3.471, 21.741], [-5.205, 2.785, 21.729], [-3.278, 5.507, 21.734], [-4.716, 8.923, 22.912], [-6.645, 6.195, 22.909], [-10.963, 5.535, 22.922], [-9.038, 8.257, 22.92], [-1.819, 2.11, 22.933], [0.104, 4.83, 22.931], [-4.242, 4.135, 22.922], [-2.319, 6.859, 22.922], [-7.604, 4.831, 24.096], [-5.683, 7.564, 24.096], [-10.0, 6.91, 24.109], [-8.065, 9.625, 24.108], [-0.85, 3.468, 24.132], [1.076, 6.193, 24.111], [-3.268, 5.478, 24.112], [-5.212, 2.771, 24.106], [-3.531, 7.88, 24.175], [-5.461, 5.144, 24.172], [-5.9, 9.964, 24.177], [-7.824, 7.246, 24.175], [-0.587, 1.123, 24.201], [1.334, 3.84, 24.194], [-3.043, 3.109, 24.196], [-1.126, 5.82, 24.192]]}, "structure_relaxed_in_r2scan": {"lattice_angstrom": [[3.854, 5.45, 0.0], [-11.561, 5.45, 0.0], [-2.776, 4.062, 43.192]], "species": ["Hf", "Hf", "Hf", "Hf", "Hf", "Hf", "Hf", "Hf", "H", "H", "H", "H", "H", "H", "H", "H", "H", "H", "H", "H", "H", "H", "H", "H", "Hf", "Hf", "Hf", "Hf", "Hf", "Hf", "Hf", "Hf", "P", "P", "P", "P", "Ga", "Ga", "Ga", "Ga", "Ga", "Ga", "Ga", "Ga", "P", "P", "P", "P", "P", "P", "P", "P", "Ga", "Ga", "Ga", "Ga", "Ga", "Ga", "Ga", "Ga", "P", "P", "P", "P", "Ga", "P", "Ga", "P", "Ga", "P", "Ga", "P", "Ga", "P", "Ga", "P", "Ga", "P", "Ga", "P", "Ga", "P", "Ga", "P", "Ga", "P", "Ga", "P", "Ga", "P", "Ga", "P", "Ga", "P", "Ga", "P", "Ga", "P", "Ga", "P", "Ga", "P", "Ga", "P", "Ga", "P", "Ga", "P", "Ga", "P", "Ga", "P", "Ga", "P", "Ga", "P", "Ga", "P", "Ga", "P", "P", "P", "P", "P", "Ga", "Ga", "Ga", "Ga", "Ga", "P", "Ga", "Ga", "Ga", "P", "P", "P", "Ga", "P", "P", "P", "P", "Ga", "Ga", "Ga", "P", "Ga", "Ga", "Ga", "Ga", "P", "P", "P", "P", "Hf", "Hf", "Hf", "Hf", "Hf", "Hf", "Hf", "Hf", "H", "H", "H", "H", "H", "H", "H", "H", "H", "H", "H", "H", "H", "H", "H", "H", "Hf", "Hf", "Hf", "Hf", "Hf", "Hf", "Hf", "Hf", "H", "H", "H", "H", "H", "H", "H", "H", "H", "H", "H", "H", "H", "H", "H", "H", "Hf", "Hf", "Hf", "Hf", "Hf", "Hf", "Hf", "Hf", "H", "H", "H", "H", "H", "H", "H", "H", "H", "H", "H", "H", "H", "H", "H", "H", "Hf", "Hf", "Hf", "Hf", "Hf", "Hf", "Hf", "Hf", "H", "H", "H", "H", "H", "H", "H", "H", "H", "H", "H", "H", "H", "H", "H", "H"], "cartesian_positions_angstrom": [[-1.733, 2.438, -17.864], [-2.155, 7.278, -17.858], [-8.965, 8.569, -17.839], [-6.475, 6.598, -17.826], [-4.087, 4.565, -17.796], [0.193, 5.159, -17.788], [-4.545, 9.345, -17.795], [-10.87, 5.831, -17.77], [-0.785, 3.769, -16.64], [-3.106, 5.94, -16.641], [1.152, 6.539, -16.642], [-5.062, 3.187, -16.66], [-9.917, 7.187, -16.609], [-5.48, 7.95, -16.628], [-8.016, 9.922, -16.603], [-7.432, 5.286, -16.581], [-2.917, 3.483, -16.558], [-7.724, 7.568, -16.562], [-0.997, 6.208, -16.549], [-0.575, 1.344, -16.545], [1.351, 4.1, -16.535], [-3.296, 8.359, -16.534], [-5.25, 5.632, -16.513], [-9.622, 4.869, -16.466], [-3.906, 2.133, -15.355], [0.314, 2.655, -15.32], [-1.97, 4.839, -15.346], [-6.775, 8.861, -15.375], [-4.196, 7.033, -15.31], [-6.178, 4.25, -15.317], [2.277, 5.482, -15.318], [-8.623, 6.321, -15.228], [-9.08, 8.63, -14.088], [-1.809, 2.457, -13.932], [-2.08, 7.27, -13.832], [-6.267, 6.698, -13.768], [-8.426, 4.142, -13.702], [-4.075, 4.697, -13.608], [0.155, 5.23, -13.606], [-10.726, 5.582, -13.493], [-9.484, 8.532, -11.682], [-5.948, 7.895, -11.554], [-1.88, 2.829, -11.563], [-1.986, 8.004, -11.537], [-7.476, 9.744, -11.526], [0.023, 4.24, -11.502], [-3.973, 9.241, -11.497], [-3.943, 3.982, -11.43], [-9.552, 6.958, -9.781], [-1.864, 1.401, -9.668], [-5.873, 6.664, -9.58], [-1.953, 6.728, -9.584], [-7.82, 5.355, -9.683], [-3.9, 5.406, -9.571], [-7.589, 11.015, -9.596], [0.053, 5.516, -9.561], [-5.824, 8.126, -7.705], [-9.572, 8.215, -7.765], [-1.962, 8.156, -7.706], [-1.896, 2.741, -7.722], [-7.762, 4.043, -7.721], [-7.662, 9.598, -7.706], [0.041, 4.097, -7.696], [-3.866, 4.042, -7.675], [-7.73, 5.429, -5.795], [-5.8, 6.788, -5.77], [-3.864, 5.439, -5.776], [-1.936, 6.802, -5.775], [0.022, 0.02, -5.767], [-9.616, 6.842, -5.812], [0.013, 5.457, -5.774], [-1.912, 1.373, -5.788], [-5.781, 8.175, -3.854], [-7.708, 4.088, -3.854], [-5.781, 2.725, -3.854], [-3.854, 4.088, -3.854], [1.927, 2.725, -3.854], [-7.708, 9.538, -3.854], [-1.927, 2.725, -3.854], [0.0, 4.088, -3.854], [-7.708, 5.45, -1.927], [-5.781, 6.812, -1.927], [-3.854, 5.45, -1.927], [-1.927, 6.812, -1.927], [0.0, 0.0, -1.927], [-9.634, 6.812, -1.927], [0.0, 5.45, -1.927], [-1.927, 1.362, -1.927], [-5.781, 8.175, 0.0], [-7.708, 4.088, 0.0], [-1.927, 8.175, 0.0], [-3.854, 4.088, 0.0], [1.927, 2.725, 0.0], [-7.708, 9.538, 0.0], [-1.927, 2.725, 0.0], [0.0, 4.088, 0.0], [-7.708, 5.45, 1.927], [-5.781, 6.812, 1.927], [-3.854, 5.45, 1.927], [-1.927, 6.812, 1.927], [0.0, 0.0, 1.927], [-9.634, 6.812, 1.927], [0.0, 5.45, 1.927], [-1.927, 1.362, 1.927], [-5.781, 8.175, 3.854], [-7.708, 4.088, 3.854], [-5.781, 2.725, 3.854], [-3.854, 4.088, 3.854], [1.927, 2.725, 3.854], [-7.708, 9.538, 3.854], [-1.927, 2.725, 3.854], [0.0, 4.088, 3.854], [-7.726, 5.436, 5.795], [-5.794, 6.79, 5.739], [-3.87, 5.426, 5.789], [-1.947, 6.795, 5.788], [0.008, 0.022, 5.77], [-9.622, 6.84, 5.816], [-0.001, 5.446, 5.788], [-1.929, 1.37, 5.788], [-3.902, 4.031, 7.704], [0.011, 4.081, 7.718], [-7.675, 9.602, 7.716], [-7.744, 4.072, 7.741], [-5.807, 8.166, 7.62], [-1.937, 2.734, 7.719], [-9.588, 8.216, 7.763], [-1.984, 8.123, 7.74], [-7.656, 11.058, 9.591], [-5.833, 6.719, 9.47], [0.007, 5.457, 9.623], [-3.927, 5.351, 9.643], [-7.768, 5.437, 9.692], [-1.934, 1.388, 9.652], [-1.995, 6.68, 9.633], [-9.575, 6.945, 9.774], [-5.873, 8.281, 11.136], [-3.994, 3.871, 11.502], [-7.598, 9.807, 11.531], [-7.718, 3.945, 11.564], [-0.017, 4.15, 11.566], [-1.919, 2.724, 11.608], [-2.034, 7.879, 11.639], [-9.52, 8.426, 11.714], [-5.594, 7.178, 13.182], [-7.032, 10.743, 13.675], [0.07, 4.998, 13.736], [-4.171, 4.331, 13.753], [-4.61, 9.349, 13.836], [-1.873, 2.195, 13.957], [-2.042, 6.98, 13.956], [-9.229, 8.215, 14.11], [-6.726, 5.955, 14.441], [-4.271, 6.67, 15.364], [-6.948, 8.432, 15.388], [2.272, 5.155, 15.413], [0.185, 2.428, 15.459], [-2.098, 4.541, 15.476], [-0.004, 7.222, 15.518], [-8.97, 5.929, 15.554], [-6.197, 3.786, 15.584], [1.273, 3.799, 16.658], [-5.984, 9.865, 16.657], [-0.66, 1.046, 16.683], [-1.07, 5.868, 16.694], [-3.434, 7.918, 16.719], [-2.974, 3.158, 16.727], [-5.624, 7.554, 16.736], [-8.119, 9.529, 16.731], [-7.893, 7.229, 16.741], [-5.337, 5.247, 16.744], [1.122, 6.17, 16.811], [-3.211, 5.597, 16.809], [-0.895, 3.477, 16.817], [-7.589, 4.847, 16.786], [-10.135, 6.924, 16.827], [-5.074, 2.749, 16.862], [-4.707, 8.937, 17.953], [-11.024, 5.47, 17.954], [0.117, 4.82, 17.957], [-6.626, 6.218, 18.01], [-9.09, 8.237, 18.0], [-4.173, 4.205, 17.98], [-2.243, 6.9, 18.041], [-1.814, 2.103, 18.021], [-8.094, 9.58, 19.173], [-10.045, 6.857, 19.167], [1.073, 6.18, 19.19], [-0.855, 3.484, 19.183], [-5.15, 2.828, 19.196], [-3.243, 5.544, 19.192], [-7.603, 4.844, 19.166], [-5.663, 7.578, 19.166], [-7.855, 7.223, 19.264], [-5.922, 9.94, 19.242], [1.295, 3.813, 19.266], [-0.611, 1.066, 19.267], [-1.066, 5.846, 19.276], [-3.01, 3.141, 19.276], [-3.499, 7.926, 19.261], [-5.418, 5.194, 19.263], [-6.87, 8.584, 20.45], [-8.817, 5.86, 20.444], [2.282, 5.165, 20.448], [0.34, 2.449, 20.448], [-0.116, 7.224, 20.454], [-2.062, 4.5, 20.457], [-6.396, 3.83, 20.449], [-4.467, 6.555, 20.453], [-5.913, 9.95, 21.636], [-7.843, 7.229, 21.636], [-0.614, 1.09, 21.64], [1.308, 3.82, 21.64], [-3.023, 3.135, 21.645], [-1.094, 5.859, 21.643], [-5.432, 5.179, 21.639], [-3.503, 7.91, 21.64], [-5.676, 7.565, 21.727], [-7.605, 4.842, 21.72], [-8.065, 9.615, 21.727], [-9.998, 6.9, 21.724], [1.079, 6.191, 21.729], [-0.857, 3.476, 21.729], [-5.203, 2.785, 21.722], [-3.278, 5.507, 21.729], [-4.711, 8.928, 22.916], [-6.641, 6.2, 22.915], [-10.952, 5.542, 22.909], [-9.032, 8.274, 22.915], [-1.813, 2.113, 22.915], [0.101, 4.837, 22.912], [-4.248, 4.133, 22.916], [-2.315, 6.858, 22.916], [-7.6, 4.828, 24.097], [-5.688, 7.573, 24.098], [-9.999, 6.923, 24.098], [-8.059, 9.64, 24.104], [-0.856, 3.478, 24.115], [1.07, 6.198, 24.096], [-3.273, 5.469, 24.107], [-5.222, 2.774, 24.105], [-3.526, 7.876, 24.184], [-5.469, 5.135, 24.178], [-5.903, 9.966, 24.18], [-7.821, 7.258, 24.176], [-0.581, 1.129, 24.193], [1.332, 3.85, 24.195], [-3.046, 3.106, 24.194], [-1.13, 5.814, 24.198]]}}], "notes_on_the_results": {"notes": ["in cell 1 the two interfaces together are rich in the semiconductor's anions, as the search could choose among a face's endings and add atoms; a real contact with fewer to draw on could have another barrier", "the search could add or remove atoms at the chemical potentials given, as if from a reservoir, and the interface energy includes what that gained; had the two crystals been their only source, with pure elements left over, the same cells would give 1.65 J/m², or less if those elements reacted in turn", "the learned potential has this contact's own cell up to 5% from r²SCAN's, so its choice of cells, and the strain energy that the interface energy rests on, are less sure"]}, "run_times": ["structure search with the learned potential PET-MAD, 4 runs (120 to 249 atoms): 632 to 1,502 s each on 16 vCPUs (AMD EPYC, Intel Xeon).", "r²SCAN relaxation in our DFT code, 2 runs (120 to 249 atoms): 125 to 609 s each on 16 vCPUs (AMD EPYC, Intel Xeon).", "r²SCAN single point in our DFT code (120 atoms): 203 s on 16 vCPUs (AMD EPYC).", "r²SCAN single point in our DFT code (249 atoms): 219 s on 60 vCPUs (Intel Xeon)."]}